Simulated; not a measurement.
{"formula": "Ga2Se2S", "space_group": "Cc", "property": "large polarons", "method": {"name": "r²SCAN, by Fröhlich's model and Feynman's solution of it, from the band masses, the Born charges and the vibrations at Γ", "program": "dft", "known_error": "In our tests on six simple semiconductors and halides, the electrons' coupling lay within 20% of the value that follows from measurements in five (listed by Devreese, arXiv:cond-mat/0004497) and was half of it in CuCl (whose measured phonon we took from memory), and holes, edges of d or f bands and compounds of Pb, Bi or Po weren't tested."}, "notes": ["Spin–orbit coupling is left out. Where an edge is made of the levels of Se, other than s levels, it can change that carrier's mass severalfold, and the other values change with the mass.", "Masses are in electron masses, at the polar phonons' energy from each band edge, and α is the Fröhlich coupling. The model leaves out short-range forces, which can trap a carrier whatever its α.", "Here k is in the reciprocal vectors of the cell that is given.", "The remaining notes are on the crystal's structure and ground state.", "The gap in r²SCAN is typically 20 to 30% too narrow, by our tests."], "caution": "Some of these results are doubtful; see the notes after them.", "values": {"electron_frohlich_coupling": 0.653, "electron_polaron_binding_meV": 18, "electron_polaron_mass_m_e": 0.25, "hole_frohlich_coupling": 1.57, "hole_polaron_binding_meV": 44, "hole_polaron_mass_m_e": 1.7, "mean_longitudinal_polar_phonon_meV": 27}, "structure": {"cell": {"a": 11.568, "b": 6.802, "c": 7.22, "beta": 120.88}, "sites": [["Ga", "4a", 0, 0.061, 0], ["Ga", "4a", 0.1659, 0.4024, 0.4962], ["Se", "4a", 0.0278, 0.4108, 0.1043], ["Se", "4a", 0.209, 0.0944, 0.6601], ["S", "4a", 0.3668, 0.4253, 0.1241]], "relaxed_in": "r²SCAN", "starting_structure": "a calculated one from the Open Quantum Materials Database"}, "ground_state": {"method": "r²SCAN", "program": "dft", "energy_above_hull_meV_per_atom": 8, "magnetic_order": "none"}, "notes_on_the_results": {"notes": ["ε∞ is 6.25 and ε₀ is 9.97, and 1/ε∞ − 1/ε₀, as a mean over directions, is 0.0590. The longitudinal polar modes that screen most lie between 8 and 45 meV. One mean stands for them only roughly.", "Electrons, at Γ: the conductivity mass is 0.22, and α uses ⟨√m⟩² = 0.22. Summed over the polar modes, α is 0.65, and with a mean phonon of 27 meV the length √(ħ/2mω) is 25.2 Å. The polaron is bound by 17.8 meV, and its mass is 0.25.", "Holes, at a point near k = (0, 0.23, 0): the conductivity mass is 1.1, and α uses ⟨√m⟩² = 1.4. Summed over the polar modes, α is 1.57, and with a mean phonon of 28 meV the length √(ħ/2mω) is 10.0 Å. The polaron is bound by 44.3 meV, and its mass is 1.7. With the band's anisotropy, the coupling is taken to add to the polaron's mass as α = 2.07 would in a round band. By direction and band, the masses run from about 0.54 to 2.9 or more, so one mass stands for them only roughly. At Γ the valence bands are within 0.03 eV of this edge, which a parabola with that conductivity mass wouldn't be, so the holes' values are rough."]}, "run_times": {"this_property": ["r²SCAN DFPT Γ-point phonons, permittivity and Born charges with their ground state (10 atoms, 4×4×4 k-mesh, further k-points of its own for the field's response): 61 s on 16 vCPUs (AMD EPYC).", "r²SCAN single point with band energies, 2 runs (10 atoms, 48 k-points): 9 s (bands at 105 k-points) and 13 s (bands at 196 k-points) on 16 vCPUs (AMD EPYC).", "r²SCAN single point with band energies (10 atoms, 48 k-points, bands at 5 k-points): 19 s on 4 vCPUs (Intel Xeon).", "Together these used 23 vCPU-minutes."]}}